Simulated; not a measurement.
{"formula": "Sn2SeS3", "space_group": "Pmn2_1", "property": "band gap under pressure", "method": {"name": "r²SCAN+rVV10, from cells of slightly less and more volume with the shape and atoms relaxed, at 0 K", "program": "dft", "known_error": "In our tests of r²SCAN on nine mostly stiff crystals without moments, the gap's dE/d ln V was on average 1.0 eV from the measured one and its dE/dP 7 meV per GPa, though a soft crystal's error per GPa can be many times that."}, "notes": ["Its molecules, chains or layers are only weakly bound to one another, so the modulus, and any slope per GPa, is rough.", "The slopes leave out spin–orbit coupling, which can change them.", "The remaining notes are on the crystal's structure and ground state.", "The gap in r²SCAN+rVV10 is typically 20 to 30% too narrow, by our tests."], "structure": {"cell": {"a": 3.703, "b": 6.406, "c": 12.147}, "sites": [["Sn", "2a", 0, 0.0821, 0], ["Sn", "2a", 0, 0.4149, 0.4991], ["Se", "2a", 0, 0.4177, 0.1318], ["S", "2a", 0, 0.0842, 0.6188], ["S", "2a", 0, 0.7508, 0.8792], ["S", "2a", 0, 0.7502, 0.3798]], "relaxed_in": "r²SCAN+rVV10", "starting_structure": "a calculated one from the Open Quantum Materials Database"}, "values": {"gap_slope_with_pressure_meV_per_GPa": -69.0, "gap_slope_with_log_volume_eV": 1.69, "least_direct_gap_slope_with_log_volume_eV": 1.34, "hydrostatic_bulk_modulus_GPa": 24.5}, "ground_state": {"method": "r²SCAN+rVV10", "program": "dft", "energy_above_hull_meV_per_atom": 7, "band_gap_eV": 1.17, "band_gap_with_spin_orbit_eV": 1.16, "magnetic_order": "none"}, "notes_on_the_results": {"notes": ["With 2% less and more volume (steps of 0.02 in ln V), and the shape and atoms relaxed, the pressure changes by +0.54 and −0.44 GPa, which is a bulk modulus of 24.5 GPa. Each 1% of volume changes a by 0.10%, b by 0.10% and c by 0.80%.", "The r²SCAN+rVV10 gap changes by −35 meV when squeezed and by +33 meV when stretched, so dE/d ln V is 1.69 eV and dE/dP is −69.0 meV per GPa.", "The least direct gap changes by −27 meV when squeezed and by +27 meV when stretched, so its dE/d ln V is 1.34 eV and its dE/dP is −54.9 meV per GPa."]}, "run_times": {"this_property": ["r²SCAN+rVV10 relaxation in a fixed cell, 6 runs (12 atoms, 150 k-points): from 18 s (1 step) to 51 s (5 steps) on 16 vCPUs (Intel Xeon), summing to 3.2 min.", "r²SCAN+rVV10 single point with band energies, 3 runs (12 atoms, 30 k-points, bands at 23 k-points): 54 to 55 s each on 4 vCPUs (Intel Xeon), summing to 2.7 min.", "Together these used 62 vCPU-minutes."]}}